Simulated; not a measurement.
{"formula": "Rb2Na2P2Se6", "space_group": "C2/m", "property": "Bader charges", "method": {"name": "r²SCAN+rVV10, with Bader's analysis of the density", "program": "our DFT code", "known_error": "In our tests on over 100 crystals, our DFT code's and VASP's mean charges of an element differed by 0.01 e in the median, and by about 0.3 e at most, in perchlorates, where our DFT code's match a calculation with all the electrons."}, "notes": ["A Bader charge is not an oxidation state: in a salt it's usually smaller, and in an alloy it also counts how the atoms share the space.", "Our own script averages the atoms' charges, and gives any maximum of the density on a bond between two like atoms of a non-metal or metalloid to those atoms.", "The remaining notes are on the crystal's structure and ground state.", "The gap in r²SCAN+rVV10 is typically 20 to 30% too narrow, by our tests."], "structure": {"cell": {"a": 7.009, "b": 12.091, "c": 8.838, "beta": 106.9}, "sites": [["Rb", "4g", 0, 0.1819, 0], ["Na", "4h", 0, 0.3334, 0.5], ["P", "4i", 0.0499, 0, 0.6353], ["Se", "4i", 0.2242, 0, 0.2924], ["Se", "8j", 0.2277, 0.1501, 0.7044]], "relaxed_in": "r²SCAN+rVV10", "starting_structure": "a calculated one, made by putting other elements into a structure from the Materials Project or the Crystallography Open Database and relaxing it with the learned potential PET-OMat"}, "values": {"mean_charges_e": {"Rb": 0.81, "Na": 0.85, "P": 0.47, "Se": -0.71}, "mean_basin_volumes_Å3": {"Rb": 29.1, "Na": 9.7, "P": 15.1, "Se": 39.6}}, "ground_state": {"method": "r²SCAN+rVV10", "program": "our DFT code", "energy_above_hull_meV_per_atom": 14, "magnetic_order": "none"}, "notes_on_the_results": {"notes": ["The basins leave out 4% of the cell, where the density is under 0.001 electrons per bohr³."]}, "run_times": {"this_property": ["Our DFT code, r²SCAN+rVV10 single point with Bader charges (12 atoms, 108 k-points): 17 s on 16 vCPUs (Intel Xeon)."]}}